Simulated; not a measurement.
{"formula": "Ba7SrTi8O24", "space_group": "I4mm", "property": "core-level shift in X-ray photoemission", "of": {"line": "Ti 2p", "reference": "titanium, in space group 194"}, "method": {"name": "r²SCAN without spin–orbit coupling, with a core electron taken out of one atom in a supercell of 160 atoms, and the valence electrons relaxed (ΔSCF). Our own script subtracts the reference crystal's result", "program": "VASP 6.6.1, with our DFT code and pydefect 0.10.1 for a charged supercell's images", "known_error": "In our tests on 16 lines of oxides with a gap, 11 shifts were 0.4 to 1.5 eV above the measured ones, by 1.1 on average, and the others, which were Ti's and those of the narrow-gap Bi₂O₂Se, were up to 0.8 below them."}, "notes": ["The hole leaves the supercell charged. The screening part includes a correction of +0.27 eV for its periodic images, with the electrons' permittivity of 5.0 to 5.7 that our DFT code gives in r²SCAN.", "Counted from the valence band's top, as the known error's measurements of such crystals are too, a shift tells as much of that top as of the atom's charge. Counted from the Fermi level, as most spectra are, the line would lie higher by up to that top's real distance from the conduction band. The top is r²SCAN's, whose error differs between kinds of state, so a small shift between two crystals with unlike tops may be the functional's.", "The sites of Ti are numbered as the structure lists them, and a value without a site is the mean over its atoms.", "A positive shift is a higher binding energy than the reference's. The initial-state part is from the level's depth in the ground state, and the screening part is positive where the hole is screened less well than in the reference. Satellites, vibrations and surfaces are left out.", "The level's depth is from the crystal's own cell, and the screening part from two runs of the supercell with the same settings, with the hole and without. There the hole's atom is a species of its own, and the others may have softer PAW files.", "The reference was calculated at its measured structure.", "The remaining notes are on the crystal's structure and ground state.", "The gap in r²SCAN is typically 20 to 30% too narrow, by our tests."], "values": {"binding_energy_from_the_valence_band_top_eV": 455.5, "binding_energy_shift_eV": 1.7, "initial_state_part_eV": -0.02, "screening_part_eV": 1.72, "binding_energy_from_the_valence_band_top_by_site_eV": {"Ti1": 455.5, "Ti2": 455.5}, "binding_energy_shift_by_site_eV": {"Ti1": 1.7, "Ti2": 1.7}, "initial_state_part_by_site_eV": {"Ti1": -0.01, "Ti2": -0.02}, "screening_part_by_site_eV": {"Ti1": 1.71, "Ti2": 1.72}, "counted_from": "the valence band's top", "reference_counted_from": "the Fermi level"}, "structure": {"cell": {"a": 7.928, "c": 16.353}, "sites": [["Ba", "2a", 0, 0, 0], ["Ba", "2a", 0, 0, 0.2486], ["Ba", "2a", 0, 0, 0.4981], ["Ba", "4b", 0, 0.5, 0.2488], ["Ba", "4b", 0, 0.5, 0.499], ["Sr", "2a", 0, 0, 0.7528], ["Ti", "8c", 0.2482, 0.2482, 0.6292], ["Ti", "8c", 0.2489, 0.2489, 0.8774], ["O", "8c", 0.2455, 0.2455, 0.7406], ["O", "8c", 0.2494, 0.2494, 0.9894], ["O", "8d", 0.2466, 0, 0.8671], ["O", "8d", 0.2481, 0, 0.6189], ["O", "8d", 0.251, 0, 0.1201], ["O", "8d", 0.2511, 0, 0.3679]], "relaxed_in": "r²SCAN", "starting_structure": "an ordered model of a disordered alloy, made by putting other elements into a structure from the Materials Project or the Crystallography Open Database and relaxing it with the learned potential PET-OMat"}, "ground_state": {"method": "r²SCAN", "program": "our DFT code", "energy_above_hull_meV_per_atom": 4, "magnetic_order": "none"}, "run_times": {"this_property": ["Our DFT code, r²SCAN DFPT permittivity and Born charges with their ground state (40 atoms, 36 k-points, further k-points of its own for the field's response): 67 s on 16 vCPUs (AMD EPYC).", "pydefect, image-charge correction: 2 s on 4 vCPUs (AMD EPYC).", "Its runs, timed or not, include those on its reference."]}}